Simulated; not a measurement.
{"formula": "PbInTiBr6", "space_group": "P1", "property": "magnetic ground state among collinear orders", "method": {"name": "r²SCAN+U+rVV10 (U = 1.4 eV on Ti)", "program": "dft", "known_error": "On oxides and halides with a U in our tests, it told rightly whether a magnet has a net moment or is an antiferromagnet in 158 of 184, missed measured ordered moments by 0.3 μB on average, and gave an order to 10 of 11 that really have none. Its competing phases and elements may have used any of our builds. Put on one zero, their energies agreed within 0.13 meV per atom in nine of ten, but about one magnetic run in fifty ended in another state."}, "notes": ["The moments are spins alone, and a site's is that within a sphere whose radius is about 0.4 of its atom's shortest bond.", "The values with spin–orbit coupling rest on a further run, with no atom moved and the spins started along c. All the others leave it out.", "In our tests on five chlorides and bromides, the gap in r²SCAN with a U was up to 1.5 eV too narrow.", "A U can give moments to a compound with one d electron that really has none, as it does the metal SrVO₃, and VO₂, whose ions really pair.", "With a U, an order of the d orbitals can distort a crystal far more than it really does."], "caution": "Some of these results are doubtful; see the notes after them.", "structure": {"cell": {"a": 6.011, "b": 7.243, "c": 7.259, "alpha": 60.75, "beta": 89.57, "gamma": 89.92}, "sites": [["Pb", "1a", 0, 0, 0], ["In", "1a", 0.7288, 0.6765, 0.6677], ["Ti", "1a", 0.9143, 0.3403, 0.3324], ["Br", "1a", 0.1425, 0.0015, 0.415], ["Br", "1a", 0.1446, 0.4245, 0.5742], ["Br", "1a", 0.1466, 0.5871, 0.9972], ["Br", "1a", 0.6597, 0.1143, 0.668], ["Br", "1a", 0.6611, 0.2346, 0.1123], ["Br", "1a", 0.6616, 0.6736, 0.2275]], "relaxed_in": "r²SCAN+U+rVV10 (U = 1.4 eV on Ti)", "starting_structure": "a calculated one from the Alexandria database"}, "values": {"magnetic_order": "ferromagnetic", "kind_of_order_is_decided_in_this_method": false, "net_moment_μB_per_formula_unit": 1.0, "magnetisation_T": 0.042, "site_moments_μB": {"Ti": 0.88}, "with_spin_orbit": {"sizes_of_spin_moments_μB": {"Ti": 0.87}, "net_spin_moment_μB_per_formula_unit": 1.0}, "without_it_on_the_same_k_points": {"sizes_of_spin_moments_μB": {"Ti": 0.88}, "net_spin_moment_μB_per_formula_unit": 1.0}, "list_of_orders": [{"order": "spins opposed in none of the Ti–Ti pairs at 6.01 Å, none at 7.24 Å and all at 7.26 Å", "energy_meV_per_magnetic_atom": 0.0}, {"order": "spins opposed in none of the Ti–Ti pairs at 6.01 Å, half at 7.24 Å and half at 7.26 Å", "energy_meV_per_magnetic_atom": 0.0}, {"order": "spins opposed in none of the Ti–Ti pairs at 6.01 Å, all at 7.24 Å and none at 7.26 Å", "energy_meV_per_magnetic_atom": 0.0}, {"order": "parallel spins", "energy_meV_per_magnetic_atom": 0}, {"order": "spins opposed in all of the Ti–Ti pairs at 6.01 Å, all at 7.24 Å and none at 7.26 Å", "energy_meV_per_magnetic_atom": 0.2}]}, "ground_state": {"method": "r²SCAN+U+rVV10", "program": "dft", "energy_above_hull_meV_per_atom": 27}, "notes_on_the_results": {"notes": ["By their coarse meshes of k-points, the list's energies can be several meV off.", "The lowest orders that were compared lie within 1 meV per magnetic atom of each other, so in this method the crystal would order only below about 10 K, if at all, unless other pairs of spins couple more strongly.", "The crystal's relaxation moved far from the starting structure.", "The crystal's relaxation began in space group P312 with 9 atoms in the primitive cell, and didn't keep that symmetry.", "The magnetic order is undecided, since the lowest states are too close to rank with confidence. One of them has opposed spins and no net moment, and the values are for another.", "This is the lowest state found from 14 collinear starts. The list's distances and energies, per Ti, are from rougher runs with fewer k-points, on the structure relaxed from parallel spins. With the full k-points, and relaxed only where that promised a gain, the best other state lies within 0.1 meV per Ti of it. The gap depends on the order: in r²SCAN+U+rVV10 and on the same k-points, another state, with opposed spins and no net moment, has a gap that is 0.13 eV wider. The list leaves out further states, from +0.1 up.", "The electrons with a U may settle in several states, and this is the lowest that a search found in this cell. The orbitals with a U have less symmetry than the starting structure, and the atoms were free to follow. A run that starts from free atoms' orbitals, with high parallel spins, ends instead in another insulating state. That lies 5 meV per atom above the lowest state that a search of the orbitals finds, with both on a starting guess that a learned potential had relaxed and DFT hadn't."]}}